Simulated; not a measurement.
{"guest": "Zn", "face": "Mo₃Si(110)", "about": "Zn in place of Si, from the face inwards. That bears on whether it gathers at the face of a growing film of Mo3Si, or is buried in it. The face was cut from the crystal with a = 4.89 Å, with Si outermost.", "method": "Plane-wave PAW DFT in VASP 6.6.1, with its usual datasets at 450 eV. rev-vdW-DF2 made the structures, from the proposals of the learned potential PET-MAD. RPBE, BEEF-vdW and r²SCAN+rVV10 are single points on those, with all lengths scaled to each one's own lattice. The face is an ideal one, in a small cell with no other defect, and energies are electronic unless they say otherwise. The slab is Mo36Si16, 10.1 Å thick with its lowest 16 atoms held, in a cell of 0.68 nm² by 23.9 Å. Its k-mesh is 3×3 for structures and 4×4 shifted for energies, which are extrapolated from a Gaussian smearing of 0.2 eV, and have a dipole correction. The slab's runs have no spin, and each state was tested for a magnet from one start in rev-vdW-DF2. Against rev-vdW-DF2's, lengths are +0.8% in RPBE, +0.4% in BEEF-vdW, -0.2% in r²SCAN+rVV10. The guest is counted from solid Zn, and the atom that it replaces from solid Si, which needn't be in equilibrium with this compound.", "search": "One Si atom was replaced in each of 2 of its planes. At each site, PET-MAD relaxed 32 starts up to 1.5 Å off the site, and DFT the lowest one or two that stayed within 2.4 Å of it and left the other atoms on theirs. Any structure in which whole planes of the film had slid was set aside, even if lower, since these values are for the unfaulted film. The guest may be lower between the atoms, on top of the face, or where a neighbour has filled the site, none of which is sought here, and nor is any barrier.", "known_errors": ["Our check against measurements, mostly quoted ones, had only lone atoms in pure metals, with no halogen and only two on a lattice site. It added the interstitials' zero-point energies. For the deepest H's energy against the enthalpy of solution in the bulk, in 14 cases (H), rev-vdW-DF2 was off by a mean 0.11 eV (24% of their mean size), and by 21% in the changes between them, which met our mark. The first figure is 42% in RPBE, 52% in BEEF-vdW and 23% in r²SCAN+rVV10. For the face's state against the deepest, beside the enthalpy of segregation, in 15 cases (C, S, Si and H), rev-vdW-DF2 was off by a mean 0.29 eV (23% of their mean size), and by 56% in the changes between them, which missed our mark. The first figure is 25% in RPBE, 25% in BEEF-vdW and 30% in r²SCAN+rVV10. Those on a lattice site were off by 0.70 eV (50%) and 0.75 eV (79%), against measurements that we had marked beforehand as weak.", "In random samples, the differences between a case's states and tops moved by a mean 0.01 eV (1% of their mean size) and at most 0.10 eV, in 174 cases, with two more k-points each way in rev-vdW-DF2. Lone atoms' formation energies then moved by a mean 0.01 eV (1% of their mean size) and at most 0.14 eV, in 171 cases. The Bader charges' grid wasn't tested.", "Our DFT code, a second code with its own datasets, differed on the energies between states and tops by a mean 0.02 eV (1% of their mean size) and at most 0.14 eV, in 122 cases, and in r²SCAN+rVV10 by a mean 0.02 eV (1% of their mean size) and at most 0.15 eV, in 122 cases. It didn't repeat the formation energies.", "On lattice sites, a larger slab moved those differences in rev-vdW-DF2 by a mean 0.11 eV (13% of their mean size) and at most 0.53 eV, in 18 cases, and the formation energies by a mean 0.09 eV (5% of their mean size) and at most 0.59 eV, in 20 cases.", "Between the atoms, a larger slab moved those differences in rev-vdW-DF2 by a mean 0.08 eV (4% of their mean size) and at most 0.37 eV, in 9 cases, and the formation energies by a mean 0.05 eV (4% of their mean size) and at most 0.20 eV, in 9 cases.", "With three times the starts, on the same potential, 1 of 119 states and 1 of 15 tops were new or over 0.05 eV lower."], "sites": [{"site_under_the_outermost_atoms_Å": 0.0, "the_guest_lies": "in the site", "formation_energy_eV": {"rev-vdW-DF2": 1.07, "RPBE": 1.08, "BEEF-vdW": 1.01, "r²SCAN+rVV10": 1.25, "range": "0.24 eV, 22% of their mean size", "signs": "agree"}, "energy_over_that_at_3.2_Å_eV": {"rev-vdW-DF2": -0.01, "RPBE": -0.08, "BEEF-vdW": -0.17, "r²SCAN+rVV10": 0.13, "range": "0.30 eV, of values near zero", "signs": "differ"}, "in_rev-vdW-DF2": {"move_off_the_site_Å": 0.22, "height_over_the_clean_face's_outermost_atoms_Å": 0.21, "nearest_neighbours_Å": {"Mo": [2.67, 2.73, 2.73, 2.78, 2.78, 2.82]}, "bader_charge_e": -0.15, "largest_move_of_a_film_atom_Å": 0.09, "it_and_its_neighbours_Å": "Zn 0.00 0.00 0.21; Mo 0.75 -0.53 -2.30; Mo 2.07 1.58 -0.62; Mo -0.80 -2.48 -0.62; Mo -0.74 2.02 -1.56; Mo -2.15 0.02 -1.56; Mo 2.20 -1.56 -0.61"}}, {"site_under_the_outermost_atoms_Å": 3.2, "the_guest_lies": "in the site", "formation_energy_eV": {"rev-vdW-DF2": 1.08, "RPBE": 1.16, "BEEF-vdW": 1.18, "r²SCAN+rVV10": 1.12, "range": "0.10 eV, 9% of their mean size", "signs": "agree"}, "in_rev-vdW-DF2": {"move_off_the_site_Å": 0.01, "height_over_the_clean_face's_outermost_atoms_Å": -3.23, "nearest_neighbours_Å": {"Mo": [2.66, 2.73, 2.73, 2.74, 2.75, 2.75, 2.75, 2.77, 2.77, 2.77, 2.77, 2.8]}, "bader_charge_e": -0.22, "largest_move_of_a_film_atom_Å": 0.03, "it_and_its_neighbours_Å": "Zn 0.00 0.00 -3.23; Mo -2.05 1.45 -2.36; Mo 2.12 0.00 -1.51; Mo 0.71 -2.00 -1.51; Mo 2.12 -1.50 -4.10; Mo -0.72 -2.50 -4.09; Mo 2.12 1.52 -4.09; Mo 0.72 -0.51 -5.83; Mo -2.14 0.01 -4.98; Mo -0.72 2.01 -4.98; Mo 0.62 2.56 -2.37; Mo -2.21 -1.44 -2.37; Mo -0.65 0.46 -0.54"}}], "run_times": ["rev-vdW-DF2 single points on a crystal at several volumes in VASP, 3 runs (2 to 8 atoms): 395 to 710 s each on 16 vCPUs (AMD EPYC).", "RPBE single points on a crystal at several volumes in VASP, 3 runs (2 to 8 atoms): 23 to 120 s each on 16 vCPUs (AMD EPYC).", "BEEF-vdW single points on a crystal at several volumes in VASP, 3 runs (2 to 8 atoms): 263 to 517 s each on 16 vCPUs (AMD EPYC, Intel Xeon).", "r²SCAN+rVV10 single points on a crystal at several volumes in VASP, 3 runs (2 to 8 atoms): 166 to 455 s each on 16 vCPUs (AMD EPYC).", "a search with the learned potential PET-MAD, 3 runs (52 atoms): 33 to 48 s each on 16 vCPUs (AMD EPYC, Intel Xeon).", "rev-vdW-DF2 relaxation of a slab in VASP, with the learned potential PET-MAD choosing the steps, 4 runs (52 atoms): 652 to 1,158 s each on 16 vCPUs (AMD EPYC).", "rev-vdW-DF2 single point on a slab in VASP, with Bader's charges by critic2, 3 runs (52 atoms): 515 to 732 s each on 16 vCPUs (AMD EPYC).", "RPBE, BEEF-vdW and r²SCAN+rVV10 single points on a slab in VASP, 3 runs (52 atoms): 3,336 to 4,754 s each on 16 vCPUs (AMD EPYC).", "rev-vdW-DF2 test for spin in VASP, 3 runs (52 atoms): 1,137 to 2,134 s each on 16 vCPUs (AMD EPYC)."]}